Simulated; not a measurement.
{"formula": "Ba2GdInTe5", "space_group": "Cmc2_1", "property": "the gap and the moments in a hybrid functional", "method": {"name": "a hybrid functional, starting from the crystal as relaxed in r²SCAN+rVV10", "program": "dft", "settings": {"hybrid": "PBE0"}, "run_in": "PBE0", "as_run": ["The DFT code calculated the crystal as relaxed in r²SCAN+rVV10, with no atom moved and in its magnetic order, in PBE0, which has 25% exact exchange at every range, with the rest of exchange and correlation from PBE."], "in_general": "Bands and any moments are made self-consistent in the hybrid from the ground state's magnetic order, with atoms held and without spin–orbit coupling. The less a crystal screens, the more exact exchange it needs. In our tests against 125 nonmagnetic solids' measured gaps, HSE06 was mostly nearer where PBE0 gave under 5 eV, which averaged 0.5 too wide. PBE0 was nearer above. Beyond 6.5 eV both fell short. The DFT code gives the levels and the moments, and our own scripts find the band edges among them.", "caveats": ["Spin–orbit coupling, which is left out, may narrow this gap. In our tests on 257 tellurides, pooled over methods from PBE and r²SCAN to hybrids and G₀W₀, it took 0.2 eV off the gap in the median, and up to 0.6."]}, "notes": ["The DFT code calculated the crystal as relaxed in r²SCAN+rVV10, with no atom moved and in its magnetic order, in PBE0, which has 25% exact exchange at every range, with the rest of exchange and correlation from PBE."], "structure": {"cell": {"a": 4.56, "b": 20.265, "c": 14.185}, "sites": [["Ba", "4a", 0, 0.1189, 0], ["Ba", "4a", 0, 0.1298, 0.3659], ["Gd", "4a", 0, 0.2085, 0.6645], ["In", "4a", 0, 0.4438, 0.2485], ["Te", "4a", 0, 0.048, 0.6315], ["Te", "4a", 0, 0.2925, 0.0196], ["Te", "4a", 0, 0.3102, 0.319], ["Te", "4a", 0, 0.3569, 0.6808], ["Te", "4a", 0, 0.4958, 0.9207]], "relaxed_in": "r²SCAN+rVV10", "starting_structure": "a measured one from the Crystallography Open Database"}, "values": {"band_gap_by_PBE0_in_eV": 2.02}, "notes_on_the_results": {"notes": ["Band gap (PBE0): 2.02 eV, direct. That is in the zone of the magnetic cell, which is twice as large as the crystal's primitive cell and folds its bands. Spin–orbit coupling, which is left out, may narrow this gap. In our tests on 257 tellurides, pooled over methods from PBE and r²SCAN to hybrids and G₀W₀, it took 0.2 eV off the gap in the median, and up to 0.6. r²SCAN+rVV10's own gap is 1.05 eV, and direct.", "Moments in PBE0: Gd 7.04 (7.02 before) μB, with a net moment of 0.00 μB per formula unit."]}, "run_times": {"this_calculation": ["PBE0 single point with band energies (36 atoms, 4 k-points, bands at 1 k-point, spin-polarised): 2.6 min on 32 vCPUs (AMD EPYC)."]}}